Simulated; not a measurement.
{"formula": "CeCo3B2", "space_group": "P6/mmm", "property": "sound speeds, the Debye temperature, and rough estimates of the thermal conductivity", "method": {"name": "Christoffel's equation for sound, starting from the crystal as relaxed in LAK", "program": "VASP 6.6.1", "in_general": "The elastic constants, from strained cells in the ground state's own method, give the speeds and the Debye temperature. Cahill's model gives the conductivity of a glass, and Slack's formula a rough one for the crystal, with no scattering calculated and the anharmonicity guessed from Poisson's ratio. In our test on 51 measured crystals, with r²SCAN's elastic constants, Slack's was typically off by a factor of 2.6, either way. The ground state's own program gives the stresses. Our own scripts fit the elastic constants to them, and apply the published formulas."}, "structure": {"cell": {"a": 5.232, "c": 2.953}, "sites": [["Ce", "1a", 0, 0, 0], ["Co", "3g", 0.5, 0, 0.5], ["B", "2c", "1/3", "2/3", 0]], "relaxed_in": "LAK", "starting_structure": "a measured one from the Crystallography Open Database"}, "values": {"longitudinal_sound_speed_of_a_polycrystal_in_km/s": null, "shear_sound_speed_of_a_polycrystal_in_km/s": null, "Debye_mean_of_the_sound_speeds_in_km/s": null, "highest_sound_speed_in_any_direction_in_km/s": null, "lowest_sound_speed_in_any_direction_in_km/s": null, "acoustic_impedance_of_a_polycrystal_in_MRayl": null, "Debye_temperature_from_the_elastic_constants_in_K": null, "least_lattice_thermal_conductivity_at_300_K_by_Cahill's_model_in_W/(m_K)": null, "lattice_thermal_conductivity_at_300_K_by_Slack's_formula_in_W/(m_K)": null}, "notes_on_the_results": {"notes": ["Sound, from the elastic constants by VASP's LAK: not settled, since a strained cell's calculation failed."]}, "run_times": {"this_calculation": ["The learned potential PET-OMat, finite-difference Hessian to precondition DFT's relaxation, 2 runs (6 atoms): 13 s each on 4 vCPUs (AMD EPYC).", "VASP, LAK relaxation in a fixed cell for the elastic constants (6 atoms, 3,887 k-points, spin-polarised, 3 steps): 86 min on 32 vCPUs (AMD EPYC).", "VASP, LAK relaxation in a fixed cell for the elastic constants, unfinished (6 atoms, 3,887 k-points, spin-polarised): 5.0 h on 32 vCPUs (Intel Xeon).", "Together these used 206 vCPU-hours."]}}